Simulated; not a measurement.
{"formula": "Pd5SnSe", "space_group": "P4/mmm", "property": "relaxed structure and formation energy", "method": {"name": "r²SCAN", "program": "dft", "known_error": "On alloys and other crystals with few anions or none in our tests, it missed measured formation enthalpies by 0.05 eV per atom and volumes by 1.5% on average. Its competing phases and elements may have used any of our builds. Put on one zero, their energies agreed within 0.13 meV per atom in nine of ten, but about one magnetic run in fifty ended in another state."}, "notes": ["A learned potential took the relaxation's first steps, and DFT finished it. No distortion of lower symmetry was looked for, except any that an order of spins or orbitals brings, so the crystal may be unstable against one.", "The values with spin–orbit coupling rest on a further run, with no atom moved. All the others leave it out.", "The hull is built from a list of measured and predicted phases of these elements, in the same method. Most of those were relaxed by a learned potential and then loosely by DFT, which in a few left the potential's cell as it was.", "In our tests the cohesive energies of 22 transition metals missed by 0.4 eV per atom on average, and a compound carries its elements' errors in proportion.", "The states at the Fermi level are averaged over about 0.1 eV.", "A label such as Pd1 counts that element's sites, in the structure's order.", "The formation energy is relative to fcc Pd (ferromagnetic in r²SCAN, unlike the real metal; the moments lower that metal by about 10 meV per Pd atom), grey Sn and trigonal Se.", "Our list of phases has no other structure of this formula, so none was compared."], "structure": {"cell": {"a": 4.091, "c": 6.983}, "sites": [["Pd", "1a", 0, 0, 0], ["Pd", "4i", 0, 0.5, 0.275], ["Sn", "1c", 0.5, 0.5, 0], ["Se", "1b", 0, 0, 0.5]], "relaxed_in": "r²SCAN", "before_relaxation": {"source": "a calculated one from the Alexandria database", "space_group": "P4/mmm", "cell": {"a": 4.11, "c": 7.1}, "sites": [["Pd", "1a", 0, 0, 0], ["Pd", "4i", 0, 0.5, 0.2782], ["Sn", "1c", 0.5, 0.5, 0], ["Se", "1b", 0, 0, 0.5]]}}, "values": {"formation_energy_eV_per_atom": -0.364, "energy_above_hull_meV_per_atom": 43, "cohesive_energy_eV_per_atom": 4.12, "band_gap_eV": 0.0, "states_at_fermi_level_per_eV_per_atom": 0.67, "unenhanced_sommerfeld_coefficient_mJ_per_K2_per_mol_of_atoms": 1.59, "density_g_per_cm3": 10.37, "volume_Å3_per_atom": 16.7, "magnetic_order": "none", "formation_energy_with_spin_orbit_eV_per_atom": -0.358, "band_gap_with_spin_orbit_eV": 0.0, "states_at_fermi_level_with_spin_orbit_per_eV_per_atom": 0.67, "dimensions_of_bonding": 3, "is_polar": false, "nearest_neighbours_Å": {"Pd–Se": 2.58, "Pd–Pd": 2.81, "Pd–Sn": 2.81}, "neighbours": {"Pd1": "8 Pd at 2.81 Å and 4 Sn at 2.89 Å [cuboctahedron]", "Pd2": "2 Se at 2.58 Å, 7 Pd (2 at 2.81, 4 at 2.89 and 1 at 3.14 Å) and 2 Sn at 2.81 Å", "Sn": "12 Pd (8 at 2.81 and 4 at 2.89 Å) [cuboctahedron]", "Se": "8 Pd at 2.58 Å [SePd₈ cube]"}, "lowest_mixture_of_other_formulas": [{"formula": "Pd5Sn", "space_group": "Cmme", "share_of_atoms": 0.371, "formation_energy_eV_per_atom": -0.353, "structure_is_by_analogy": true}, {"formula": "Pd3Sn", "space_group": "Pm-3m", "share_of_atoms": 0.324, "formation_energy_eV_per_atom": -0.5, "structure_is_from": "the Materials Project"}, {"formula": "Pd17Se15", "space_group": "Pm-3m", "share_of_atoms": 0.305, "formation_energy_eV_per_atom": -0.375, "structure_is_from": "the Materials Project"}], "energy_above_that_mixture_meV_per_atom": 43}, "notes_on_the_results": {"notes": ["No lower state came from starting with parallel spins."]}, "run_times": {"relaxation_and_ground_state": ["The learned potential PET-MAD, first guess at the structure, which DFT may not use (7 atoms): 16 s on 4 vCPUs (AMD EPYC).", "r²SCAN single point, 5 runs (7 atoms): from 6 s (294 k-points, light settings) to 12 s (294 k-points, spin-polarised, light settings) on 4 vCPUs (AMD EPYC), summing to 48 s.", "r²SCAN relaxation (7 atoms, 405 k-points, 7 steps): 18 s on 4 vCPUs (AMD EPYC).", "r²SCAN single point with band energies (7 atoms, 384 k-points, bands at 175 k-points): 15 s on 4 vCPUs (AMD EPYC).", "r²SCAN single point with density of states (7 atoms, 245 k-points, 1,960-point k-mesh for the density of states): 12 s on 4 vCPUs (AMD EPYC).", "r²SCAN+SOC single point with density of states (7 atoms, 245 k-points, 1,960-point k-mesh for the density of states): 24 s on 16 vCPUs (AMD EPYC).", "Together these used 14 vCPU-minutes."]}}